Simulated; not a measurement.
{"material": "amorphous Si₀.₈Ca₀.₂O₁.₃₁N₀.₃₃ on GaN", "family": "amorphous insulators on GaN and silicon carbide", "design": {"channel": "GaN", "host": "Si", "guest": "Ca", "share": 0.2, "nitrogen": 0.2}, "what": "one cell of amorphous Si₀.₈Ca₀.₂O₁.₃₁N₀.₃₃", "formula": "Ca9N14O60Si36", "method": "Quenched from the melt with the learned potential PET-MAD, which also gave the vibrations, and relaxed with its cell in r²SCAN (our DFT code). The gap with vibrations is from one snapshot, so its difference from the gap at rest is noisy. A gap is at Γ. It passes over one filled level for every 20 anions, and up to as many empty ones that are spread over fewer than ten atoms. The optical permittivity is from r²SCAN in VASP.", "check_against_measurements": {"summary": "Barriers for holes were compared with 18 photoemission values from three groups, mostly of simple oxides on GaN. A change of insulator within one group's values was 0.63 eV off, against 1.03 eV for predicting no change, but among the metal oxides alone it was hardly better than predicting no change. Barriers for electrons failed the same check (1.6 eV off, no better than no change), and oxynitrides, the interface's own dipole and the other properties are unchecked.", "properties": {"barrier for holes": {"bar": "missed, with an error in a change of 0.63 eV, where 0.5 was allowed and predicting no change gives 1.03", "least_change_taken_as_resolved": "0.65 eV"}}, "failed": {"barrier for electrons": "an error in a change of 1.63 eV, against a bar of 0.50 and 1.60 for predicting no change"}}, "known_limit": "Against 12 measured cases on GaN and SiC, ten of this method's conduction edges were within about 0.8 eV, as often high as low. MgO's was about 3 eV too low, and that of an oxide of Al and Ti 1.5 eV too high. So a change in the barrier for electrons between insulators was no better than predicting none.", "caveats": ["By our own rule, a cell is partly crystallised if its cations' strongest Bragg peak is over half a perfect crystal's. Glassy ones have 0.15 to 0.4 of it, and some lie between.", "The hybrid's gaps of these glasses can miss those of real films by about 2 eV either way. Silica's is 9.9 eV against a measured 8.9 (Afanas'ev and Stesmans, 2000), and MgO's barriers on GaN are 2.3 eV for holes and 0.1 for electrons, against a measured 1.2 and 2.8 (Supardan and colleagues, 2019)."], "quench_ps": 13.8, "partly_crystallised": false, "density_g_cm3": 2.446, "optical_permittivity_zz": 2.53, "gap_ev": {"r2scan": 4.374, "hse06": 5.217, "dielectric_dependent_pbe0": 7.22, "dielectric_dependent_pbe0_with_vibrations": 6.89}, "cations": {"Ca": {"anions_around": 5.444, "median_bond_angstrom": 2.434}, "Si": {"anions_around": 3.972, "median_bond_angstrom": 1.647}}, "largest_force_left_ev_angstrom": 0.047, "structure_from_learned_potential": {"lattice_angstrom": [[12.005, 0.0, 0.0], [0.0, 12.005, 0.0], [0.0, 0.0, 12.005]], "sites_fractional": [["Ca", 0.705, 0.754, 0.4206], ["N", 0.6117, 0.1007, 0.0975], ["Ca", 0.287, 0.141, 0.2744], ["O", 0.4994, 0.1359, 0.5778], ["O", 0.4897, 0.7444, 0.7112], ["O", 0.1474, 0.6533, 0.9859], ["O", 0.9978, 0.9892, 0.4717], ["Si", 0.4494, 0.4654, 0.9167], ["O", 0.1687, 0.6462, 0.3931], ["Ca", 0.9218, 0.3451, 0.9641], ["N", 0.3089, 0.4918, 0.948], ["O", 0.6496, 0.8957, 0.1902], ["N", 0.4115, 0.1597, 0.9791], ["N", 0.0355, 0.0019, 0.0174], ["Si", 0.8169, 0.3418, 0.2431], ["O", 0.2955, 0.0587, 0.6173], ["O", 0.3105, 0.5476, 0.2552], ["O", 0.2986, 0.7739, 0.2546], ["O", 0.8987, 0.8853, 0.8858], ["O", 0.609, 0.0795, 0.3901], ["O", 0.5912, 0.4703, 0.3629], ["O", 0.5581, 0.7108, 0.1494], ["O", 0.7511, 0.2661, 0.6967], ["O", 0.5159, 0.5316, 0.0185], ["O", 0.2646, 0.3671, 0.1375], ["Ca", 0.9721, 0.2094, 0.444], ["Si", 0.3344, 0.418, 0.2393], ["O", 0.2058, 0.1255, 0.0977], ["Ca", 0.6503, 0.2837, 0.0502], ["Si", 0.9399, 0.8795, 0.5308], ["Si", 0.4933, 0.8555, 0.6331], ["O", 0.9892, 0.7262, 0.2966], ["Si", 0.2703, 0.1604, 0.9764], ["O", 0.4981, 0.9625, 0.954], ["O", 0.7248, 0.6707, 0.8143], ["O", 0.2317, 0.2857, 0.9445], ["Si", 0.3676, 0.3308, 0.4555], ["Si", 0.0389, 0.5723, 0.0078], ["O", 0.9442, 0.8106, 0.0937], ["O", 0.0186, 0.2058, 0.9185], ["O", 0.8107, 0.986, 0.0674], ["Si", 0.1115, 0.0303, 0.1299], ["Si", 0.7373, 0.1718, 0.8017], ["O", 0.4025, 0.0224, 0.1545], ["Si", 0.3767, 0.1636, 0.6353], ["O", 0.8085, 0.3664, 0.1126], ["N", 0.6479, 0.3914, 0.5688], ["N", 0.7801, 0.7138, 0.2279], ["Si", 0.3153, 0.9728, 0.5118], ["O", 0.0959, 0.4463, 0.0242], ["Ca", 0.4388, 0.8866, 0.2663], ["O", 0.2004, 0.927, 0.4582], ["O", 0.3207, 0.2648, 0.5611], ["O", 0.8696, 0.3799, 0.5249], ["Ca", 0.645, 0.438, 0.7579], ["Si", 0.2233, 0.399, 0.0124], ["Si", 0.4165, 0.5844, 0.5185], ["Si", 0.7081, 0.0185, 0.1527], ["Si", 0.6858, 0.7693, 0.1445], ["Si", 0.4923, 0.1236, 0.4404], ["N", 0.1095, 0.988, 0.255], ["O", 0.6625, 0.8853, 0.8388], ["Si", 0.6626, 0.7599, 0.8916], ["Si", 0.2762, 0.6329, 0.9536], ["Si", 0.5678, 0.9838, 0.8397], ["O", 0.375, 0.8648, 0.5683], ["O", 0.7713, 0.0704, 0.2633], ["O", 0.5365, 0.7257, 0.9282], ["O", 0.3491, 0.6056, 0.6322], ["N", 0.8001, 0.057, 0.7525], ["O", 0.8369, 0.4566, 0.3158], ["O", 0.5929, 0.857, 0.5449], ["N", 0.4793, 0.2616, 0.3983], ["O", 0.9272, 0.8793, 0.6705], ["N", 0.5977, 0.1281, 0.8321], ["O", 0.4729, 0.5412, 0.801], ["O", 0.8148, 0.8775, 0.4881], ["O", 0.4661, 0.382, 0.2178], ["O", 0.142, 0.1388, 0.4089], ["Si", 0.9171, 0.9193, 0.0203], ["N", 0.6815, 0.2819, 0.2803], ["Si", 0.0694, 0.0875, 0.8986], ["Si", 0.7187, 0.1589, 0.3528], ["Si", 0.8643, 0.4903, 0.4419], ["O", 0.552, 0.5974, 0.5348], ["O", 0.3605, 0.6876, 0.0442], ["Si", 0.4821, 0.2135, 0.8635], ["Si", 0.9135, 0.7116, 0.1847], ["O", 0.0276, 0.0264, 0.7866], ["O", 0.286, 0.3417, 0.3448], ["O", 0.384, 0.6667, 0.4199], ["O", 0.0142, 0.7675, 0.5085], ["O", 0.7563, 0.5697, 0.4787], ["O", 0.3932, 0.2066, 0.7596], ["O", 0.7674, 0.2572, 0.9017], ["O", 0.3942, 0.4567, 0.487], ["O", 0.206, 0.0801, 0.8904], ["Si", 0.4848, 0.0579, 0.0549], ["Si", 0.4933, 0.6646, 0.04], ["O", 0.9599, 0.5618, 0.9015], ["N", 0.3897, 0.035, 0.4078], ["Si", 0.56, 0.3469, 0.3143], ["N", 0.7726, 0.1841, 0.4821], ["Si", 0.9053, 0.9722, 0.7721], ["O", 0.7242, 0.7684, 0.0141], ["Si", 0.1122, 0.0088, 0.3936], ["Si", 0.4045, 0.6484, 0.7474], ["Si", 0.6353, 0.4999, 0.4875], ["Ca", 0.9022, 0.7066, 0.803], ["N", 0.5188, 0.3471, 0.8917], ["O", 0.9762, 0.563, 0.4521], ["O", 0.9709, 0.6034, 0.1199], ["O", 0.9067, 0.2545, 0.2851], ["Ca", 0.7026, 0.0124, 0.576], ["Si", 0.7536, 0.2988, 0.5626], ["O", 0.5026, 0.9589, 0.7224], ["Si", 0.0396, 0.677, 0.4099], ["Si", 0.2852, 0.6655, 0.3242], ["O", 0.3056, 0.6841, 0.8315]]}, "structure_after_r2scan": {"lattice_angstrom": [[12.1, 0.235, 0.539], [0.235, 11.889, 0.049], [0.539, 0.049, 11.958]], "sites_fractional": [["Ca", 0.7114, 0.7647, 0.428], ["N", 0.6082, 0.1116, 0.0965], ["Ca", 0.2838, 0.1451, 0.274], ["O", 0.4919, 0.1288, 0.5781], ["O", 0.4887, 0.7439, 0.7104], ["O", 0.1507, 0.6567, 0.0118], ["O", 0.9951, 0.9793, 0.4704], ["Si", 0.4521, 0.4655, 0.9183], ["O", 0.155, 0.6401, 0.3735], ["Ca", 0.924, 0.3555, 0.9481], ["N", 0.313, 0.4934, 0.9619], ["O", 0.6394, 0.9014, 0.1793], ["N", 0.4119, 0.1541, 0.9789], ["N", 0.0399, 0.0021, 0.024], ["Si", 0.8168, 0.3355, 0.2288], ["O", 0.2851, 0.0675, 0.6307], ["O", 0.321, 0.5474, 0.2514], ["O", 0.2981, 0.7758, 0.25], ["O", 0.9159, 0.8848, 0.8883], ["O", 0.605, 0.075, 0.3834], ["O", 0.5865, 0.47, 0.3548], ["O", 0.5563, 0.7116, 0.1434], ["O", 0.7403, 0.2602, 0.6822], ["O", 0.5207, 0.5286, 0.0135], ["O", 0.2716, 0.3593, 0.1473], ["Ca", 0.96, 0.2016, 0.4253], ["Si", 0.3398, 0.4146, 0.2416], ["O", 0.2042, 0.1197, 0.1004], ["Ca", 0.6471, 0.2957, 0.0465], ["Si", 0.94, 0.8732, 0.54], ["Si", 0.4893, 0.8615, 0.6401], ["O", 0.9651, 0.7318, 0.3043], ["Si", 0.2722, 0.1573, 0.9776], ["O", 0.5142, 0.9575, 0.9662], ["O", 0.7552, 0.6701, 0.8085], ["O", 0.2347, 0.2865, 0.9525], ["Si", 0.3642, 0.3353, 0.4627], ["Si", 0.0449, 0.5728, 0.022], ["O", 0.941, 0.8151, 0.1002], ["O", 0.0243, 0.2088, 0.9195], ["O", 0.8077, 0.9915, 0.0521], ["Si", 0.1122, 0.0236, 0.1353], ["Si", 0.7427, 0.1741, 0.7955], ["O", 0.4035, 0.0256, 0.1635], ["Si", 0.3703, 0.1664, 0.6443], ["O", 0.8065, 0.3672, 0.1], ["N", 0.637, 0.3942, 0.5622], ["N", 0.7656, 0.7201, 0.2295], ["Si", 0.3095, 0.9797, 0.5238], ["O", 0.1003, 0.446, 0.0449], ["Ca", 0.4338, 0.8836, 0.2716], ["O", 0.2019, 0.9298, 0.4721], ["O", 0.3167, 0.2721, 0.5742], ["O", 0.858, 0.372, 0.5089], ["Ca", 0.6522, 0.4307, 0.7536], ["Si", 0.2279, 0.3975, 0.0261], ["Si", 0.4038, 0.5916, 0.5177], ["Si", 0.7028, 0.0223, 0.1442], ["Si", 0.6802, 0.7713, 0.1398], ["Si", 0.4875, 0.1221, 0.4402], ["N", 0.1164, 0.9748, 0.2592], ["O", 0.6751, 0.883, 0.8259], ["Si", 0.681, 0.758, 0.8857], ["Si", 0.2795, 0.6368, 0.9679], ["Si", 0.575, 0.9799, 0.8423], ["O", 0.3725, 0.874, 0.5836], ["O", 0.7693, 0.0621, 0.2509], ["O", 0.5546, 0.7213, 0.9212], ["O", 0.3437, 0.6126, 0.6412], ["N", 0.8204, 0.0622, 0.7507], ["O", 0.8349, 0.4498, 0.3015], ["O", 0.5893, 0.8683, 0.5446], ["N", 0.4797, 0.2638, 0.4036], ["O", 0.9491, 0.877, 0.6771], ["N", 0.6048, 0.1238, 0.8262], ["O", 0.4737, 0.5419, 0.7999], ["O", 0.8132, 0.8763, 0.5163], ["O", 0.4721, 0.3751, 0.2146], ["O", 0.1351, 0.1347, 0.4066], ["Si", 0.9228, 0.9223, 0.0213], ["N", 0.6837, 0.2778, 0.274], ["Si", 0.0782, 0.088, 0.9016], ["Si", 0.7144, 0.1516, 0.3446], ["Si", 0.8552, 0.4842, 0.4262], ["O", 0.5381, 0.6059, 0.519], ["O", 0.3679, 0.6927, 0.0423], ["Si", 0.4851, 0.2112, 0.8614], ["Si", 0.9014, 0.7163, 0.1907], ["O", 0.0428, 0.0264, 0.7912], ["O", 0.288, 0.3447, 0.3542], ["O", 0.3592, 0.6725, 0.4238], ["O", 0.0047, 0.752, 0.5112], ["O", 0.7459, 0.5682, 0.4656], ["O", 0.3957, 0.2079, 0.7655], ["O", 0.7655, 0.272, 0.8843], ["O", 0.3837, 0.4632, 0.4897], ["O", 0.2148, 0.0805, 0.8906], ["Si", 0.4882, 0.061, 0.0599], ["Si", 0.5001, 0.6649, 0.035], ["O", 0.9835, 0.5633, 0.9098], ["N", 0.3838, 0.0405, 0.4134], ["Si", 0.5604, 0.3448, 0.3118], ["N", 0.7626, 0.177, 0.4708], ["Si", 0.9233, 0.9746, 0.7755], ["O", 0.7311, 0.7686, 0.0086], ["Si", 0.1154, 0.0015, 0.3971], ["Si", 0.4029, 0.65, 0.7499], ["Si", 0.6248, 0.5025, 0.4771], ["Ca", 0.9312, 0.7054, 0.8016], ["N", 0.5202, 0.3436, 0.8892], ["O", 0.9661, 0.5515, 0.4372], ["O", 0.9611, 0.6036, 0.1303], ["O", 0.9076, 0.2445, 0.2627], ["Ca", 0.6952, 0.0174, 0.5905], ["Si", 0.7408, 0.2953, 0.5487], ["O", 0.5015, 0.9576, 0.7362], ["Si", 0.026, 0.6698, 0.4028], ["Si", 0.2801, 0.6658, 0.3189], ["O", 0.303, 0.6881, 0.842]]}, "run_times": ["r²SCAN and HSE06 on the channel's crystal in our DFT code (4 atoms): 11 s on 16 vCPUs (Intel Xeon).", "melt, quench and vibrations of the glass with PET-MAD, 6 runs (119 atoms): 2,065 to 2,385 s each on 4 vCPUs (AMD EPYC).", "r²SCAN relaxation of the glass in our DFT code, 6 runs (119 atoms): 214 to 523 s each on 16 vCPUs (Intel Xeon).", "levels of the glass in our DFT code, once with HSE06 and twice with dielectric-dependent PBE0, 6 runs (119 atoms): 252 to 469 s each on 16 vCPUs (Intel Xeon).", "melt and quench of the insulator on the channel with PET-MAD, 10 runs (308 atoms): 1,116 to 2,116 s each on 16 vCPUs (AMD EPYC, Intel Xeon).", "r²SCAN relaxation of the stack in our DFT code, 10 runs (398 atoms): 508 to 1,209 s each on 16 vCPUs (Intel Xeon)."]}